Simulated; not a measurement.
{"film": "amorphous In–Zn oxide (In:Zn = 1:1)", "defect": "one added H", "method": "Plane-wave PAW DFT in VASP 6.6.1, with the potentials In_d, Ga_d_GW, Zn, O and H, at 450 eV, in a periodic amorphous cell of about 72 metal atoms, made self-consistent at the one k-point (¼, ¼, ¼). Each run begins with a rough one in PBEsol, which in a charged cell gives a BRMIX warning, as it starts from neutral atoms. Every run is a single point at a structure that r²SCAN relaxed in our DFT code, in a cell that a learned potential had quenched. A defect's structure is a minimum from a search about one site. It needn't be the lowest there, nor its charge the stable one. The cell has one defect for about 100 O, and a uniform background cancels any charge. Its O are matched to the perfect film's by the least movement, which also names any vacant site, and a distance from the defect is from the nearest of that site and its H. r²SCAN and LAK are meta-GGAs, and HSE06 is a screened hybrid. A shift is a core electron's binding energy, as XPS sees it, less its element's mean in the perfect cell. An initial-state shift has no hole, and is that of the depth of r²SCAN's 1s level, for the metals too. A shift with the hole comes from the cost in total energy of taking an electron from one atom's O 1s, In 3d, Ga 2p or Zn 2p shell and out of the cell, while the valence electrons relax, without spin, and the atoms and the other core electrons are held. That cost less the 1s level's depth is set against its mean over eight O, or two atoms of that metal, drawn at random from the perfect cell, and the difference is added to the initial-state shift. A defect's cell is aligned with the perfect one on the levels of the half of the atoms that lie furthest from the defect. The atoms described are any hydroxyl's O, the nearest metal to any H on metal and, where electrons are trapped, the nearby metal or pair of metals whose spheres gain most s electrons in r²SCAN. Beside an H, those must also match the metals that hold the electrons in our DFT code. If that leaves no O or no metal, the most changed one is added, which is that within 4 Å whose 1s level the defect moves most, up or down. In, Ga and Zn count as bonded to O within 2.65, 2.35 and 2.5 Å, and to H within 2.45, 2.2 and 2.25, and H to O within 1.3.", "film's_making": "The film is modelled by 7 cubic, periodic and stoichiometric cells of 162 atoms, with no surface and no hydrogen of their own. A learned potential cooled each from a melt, at 10 K/ps from 1,900 to 700 K, at no pressure. 5 more of this film's cells were dropped for beginning to crystallise. r²SCAN relaxed the cells to zero pressure, though a cube keeps a shear stress of about 1 GPa, and aged them: it put a vacancy (neutral, and +2) or a proton at each O, or a hydride beside each metal atom, relaxed, undid that and relaxed again, and kept any form that was over 0.04 eV lower with no O–O or metal–metal bond. A wider search can still find lower ones. A sputtered or ALD film isn't made so, and its structure may differ.", "known_errors": "An initial-state shift can have the wrong sign beside a defect: in our first 450 or so defects, r²SCAN's hole added 0.4 to 1.0 eV at a hydroxyl, and took 0.3 to 1.0 eV from a metal with trapped electrons, 0.2 ± 0.1 from a hydride's metal and 0.1 ± 0.2 from an O beside a vacancy. Beside a charged defect that was alone, with no free carriers, the shifts would be roughly 0.2 eV higher for each positive charge and lower for each negative one, which can be 100% of them, and that isn't added. The few drawn atoms leave the zero of the shifts with a hole unsure by about 0.04 eV, or 8% of a shift of 0.5 eV. In five defects' cells, a cutoff of 600 eV or four k-points moved r²SCAN's shifts by at most 0.01 eV, or 2% of their mean size. Between gases, such shifts were within about 5% of those of PySCF with all electrons, though each metal had only two or three gases. No larger cell was tried, and no second code has repeated a film.", "lab_check": "Against hydroxyls' measured O 1s shifts in eight crystalline hydroxides and oxyhydroxides, r²SCAN's were 14% (0.16 eV) off on average, mostly too small, which passes our bar of 25%. LAK's and HSE06's were 12% off. In amorphous InGaZnO₄, ZnGa₂O₄ and ZnAl₂O₄, seven separations of O 1s from a metal's line, less the same in that metal's own oxide, were 92% (0.23 eV) off in r²SCAN, which misses that bar, though the sources themselves scatter by 0.1 to 0.3 eV. The shifts of metal–metal bonds in GaSe and InSe had the right sign and were 33% too small, but are too few for a test. No shift at a vacancy or a hydride was checked.", "series": "XPS shifts: added H atoms in amorphous In–Zn oxide (In:Zn = 1:1)", "cell": {"name": "cell 1, site 76", "atoms_with_no_defect": "In36 Zn36 O90", "side_Å": 12.82, "film's_density_g/cm³": 6.32}, "charge": "−1", "hydrogen_is": "H on metal", "atoms_within_4_Å_of_the_defect_or_described_below,_by_their_numbers_in_this_cell,_xyz_in_Å": "H 162: 0.00 0.00 0.00; Zn 69: 0.60 -1.28 0.88; In 4: -0.65 0.06 -1.76; Zn 56: 2.36 0.49 -0.83; O 109: 2.43 -0.50 0.86; O 98: -1.07 2.00 1.67; O 150: -1.31 -2.04 -1.44; O 94: -0.34 -1.17 2.57; O 73: 1.48 -0.04 -2.46; O 113: -2.66 0.56 -1.02; O 154: -0.66 2.36 -1.67; O 141: 1.91 2.31 -0.04; Zn 43: 0.64 2.84 1.37; In 19: -2.23 2.40 -0.06; O 87: 0.82 -3.14 0.64; Zn 53: 2.38 0.34 2.58; In 18: -1.04 0.73 3.39; In 27: -3.23 -1.59 -0.76; Zn 46: -2.18 -1.98 2.38; O 153: -1.23 0.03 -3.74; In 8: -0.83 -3.85 -0.41", "about_this_form": ["This form came from a search for H on metal, which usually isn't the lowest at this charge: in r²SCAN a hydroxyl beside a metal–metal bond is often lower."], "atoms": [{"line": "O 1s of atom 150", "is": "the most changed O within 4 Å", "neighbours_(and_how_many_O_each_metal_has)": "In at 2.09 Å (6 O), In at 2.14 Å (6 O), In at 2.23 Å (5 O)", "from_the_defect_Å": 2.82, "in_the_perfect_film": "Zn at 2.03 Å (4 O), In at 2.17 Å (5 O), In at 2.20 Å (6 O), In at 2.41 Å (6 O)", "moved_from_there_Å": 0.98, "initial-state_shift_in_r²SCAN_eV": -0.68, "of_which_the_change_from_the_perfect_film_eV": -0.69, "shift_with_the_hole_eV": {"r²SCAN": -0.8, "LAK": -0.78, "HSE06": -0.81}}, {"line": "Zn 2p of atom 69", "is": "the nearest metal to an H on metal", "neighbours": "O at 1.89, 1.93 and 1.99 Å; H at 1.66 Å; nearest metal Zn at 2.95 Å", "from_the_defect_Å": 1.66, "in_the_perfect_film": "O at 1.91, 1.93, 1.97 and 2.03 Å; nearest metal In at 3.02 Å", "moved_from_there_Å": 0.22, "initial-state_shift_in_r²SCAN_eV": 0.14, "of_which_the_change_from_the_perfect_film_eV": 0.53, "shift_with_the_hole_eV": {"r²SCAN": -0.24, "LAK": -0.31, "HSE06": -0.26}}], "other_atoms_within_4_Å": {"columns": "the atom (and its neighbours), its distance from the defect in Å, its initial-state shift in r²SCAN, and the change in that from the perfect film, in eV", "rows": ["In 4 (5 O and 1 H, was 5 O) 1.88 -0.27 -0.13", "Zn 56 (4 O) 2.55 -0.16 0.00", "O 109 (Zn4) 2.62 0.18 -0.21", "O 98 (In2Zn) 2.81 -0.36 -0.01", "O 94 (In2Zn2) 2.84 -0.23 0.06", "O 73 (InZn3) 2.87 -0.10 -0.17", "O 113 (In4) 2.90 -0.20 -0.15", "O 154 (In4) 2.97 0.03 -0.22", "O 141 (In2Zn2) 3.00 -0.06 0.01", "Zn 43 (4 O) 3.22 -0.04 0.06", "In 19 (6 O) 3.28 -0.20 -0.10", "O 87 (In2Zn) 3.30 -0.50 0.20", "Zn 53 (4 O) 3.53 0.14 0.07", "In 18 (6 O) 3.62 -0.28 0.05", "In 27 (6 O) 3.68 -0.03 -0.48", "Zn 46 (4 O) 3.79 0.10 0.01", "O 153 (InZn2) 3.94 -0.70 0.20", "In 8 (6 O) 3.96 -0.52 -0.33"]}, "initial-state_shifts_in_r²SCAN_of_the_cell's_90_O": {"mean_change_from_the_perfect_film_of_the_10_within_4_Å_eV": -0.1, "greatest_eV": {"here": 0.56, "at_the_same_sites_in_the_perfect_film": 0.59}, "number_over_+0.8_eV": {"here": 0, "at_the_same_sites_in_the_perfect_film": 0}}, "rough_addition_to_the_shifts_beside_the_defect_if_it_were_alone,_with_no_background_or_free_carriers,_as_a_point_charge_in_the_film's_calculated_static_permittivity_eV": -0.18, "mean_seconds_for_one_hole_on_16_vCPUs,_with_the_last_two_starting_from_r²SCAN's_orbitals": {"the start in PBEsol": 206, "r²SCAN": 402, "LAK": 430, "HSE06": 2034}, "run_times": ["r²SCAN ground state, with core levels and field gradients, in VASP, 2 runs (162 to 163 atoms): 546 to 947 s each on 16 vCPUs (AMD EPYC, Intel Xeon).", "single points with a core hole in r²SCAN, then LAK, then HSE06, in VASP, 2 runs (163 atoms): 2,957 to 3,188 s each on 16 vCPUs (AMD EPYC, Intel Xeon).", "LAK ground state, with core levels and field gradients, in VASP (163 atoms): 649 s on 16 vCPUs (Intel Xeon).", "HSE06 ground state, with core levels and field gradients, in VASP (163 atoms): 2,162 s on 16 vCPUs (Intel Xeon)."]}